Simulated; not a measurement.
{"formula": "Rb2ReOCl5", "space_group": "I4mm", "property": "spin–orbit splittings at the band edges", "method": {"name": "r²SCAN with spin–orbit coupling", "program": "dft", "known_error": "In our tests on 11 semiconductors with no atom heavier than tellurium, r²SCAN's split-off energies were typically 5% under the measured ones (in Carrier and Wei, arXiv:cond-mat/0403409), while its gaps are usually too narrow, and its spin splittings have had only one test against measurement (Sakano et al., arXiv:1205.3005)."}, "notes": ["The bands, and so the gap, were made self-consistent with spin–orbit coupling, with no atom moved.", "Coordinates of k are in the reciprocal axes of the conventional cell."], "caution": "The crystal's structure or ground state is in some doubt; see the notes after the results.", "structure": {"cell": {"a": 7.092, "c": 9.222}, "sites": [["Rb", "4b", 0, 0.5, 0], ["Re", "2a", 0, 0, 0.2268], ["O", "2a", 0, 0, 0.0449], ["Cl", "2a", 0, 0, 0.4929], ["Cl", "8c", 0.2371, 0.2371, 0.25]], "relaxed_in": "r²SCAN+rVV10", "starting_structure": "a calculated one from the Alexandria database"}, "values": {"r²SCAN_gap_without_the_coupling_eV": 0.91, "r²SCAN_gap_with_the_coupling_eV": 0.87, "valence_top_at": "zone-boundary point k = (0.5, 0.5, 0.5)", "conduction_bottom_at": "Γ", "valence_spin_splitting_meV": 0, "conduction_spin_splitting_meV": 0, "conduction_spin_splitting_coefficient_α_eV_Å": "under 0.05"}, "ground_state": {"method": "r²SCAN+rVV10", "program": "dft", "energy_above_hull_meV_per_atom": 49, "magnetic_order": "none"}, "notes_on_the_results": {"notes": ["Without the coupling, neither edge is a threefold level that lies clear of the other bands, so no split-off energy is given.", "Spins at the valence edge: the band's two branches lie within 1 meV of each other. The edge is a valley away from the k-points at which time reversal makes them meet, so it has no linear coefficient.", "Spins at the conduction edge: the band's two branches lie within 1 meV of each other. Near Γ they have no splitting that is linear in k, or one with a coefficient under 0.05 eV Å. The fit gives about 0.011, which is too small to be resolved here.", "The remaining notes are on the crystal's structure and ground state.", "At its size, the gap in r²SCAN+rVV10 is typically 20 to 40% too narrow, by our tests, and can be under half the real one."]}, "run_times": {"this_property": ["r²SCAN single point, 2 runs (9 atoms): 5 s (75 k-points) and 16 s (192 k-points) on 4 vCPUs (Intel Xeon).", "r²SCAN single point with band energies, 2 runs (9 atoms, 5×5×5 k-mesh): 19 s (bands at 4 k-points) and 29 s (bands at 59 k-points) on 4 vCPUs (Intel Xeon).", "r²SCAN+SOC single point with band energies (9 atoms, 75 k-points, with a search for the band edges over many further k-points): 24 s on 16 vCPUs (Intel Xeon).", "Together these used 11 vCPU-minutes."]}}